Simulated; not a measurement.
{"formula": "La2ZnAs4", "space_group": "I-4m2", "property": "relaxed structure and formation energy", "method": {"name": "r²SCAN", "program": "dft", "known_error": "On compounds other than oxides and halides in our tests, it missed measured formation enthalpies by 0.06 eV per atom and volumes by 1.6% on average. Its competing phases and elements may have used any of our builds. Put on one zero, their energies agreed within 0.13 meV per atom in nine of ten, but about one magnetic run in fifty ended in another state."}, "notes": ["A learned potential took the relaxation's first steps, and DFT finished it. No distortion of lower symmetry was looked for, except any that an order of spins or orbitals brings, so the crystal may be unstable against one.", "The hull is built from a list of measured and predicted phases of these elements, in the same method. Most of those were relaxed by a learned potential and then loosely by DFT, which in a few left the potential's cell as it was.", "The states at the Fermi level are averaged over about 0.1 eV.", "A label such as As1 counts that element's sites, in the structure's order.", "The formation energy is relative to double hcp La, hcp Zn and black As (not its usual form).", "The relaxed crystal is itself among the listed phases, one from the Materials Project."], "caution": "Some of these results are doubtful; see the notes after them.", "structure": {"cell": {"a": 4.02, "c": 20.723}, "sites": [["La", "4e", 0, 0, 0.1202], ["Zn", "2c", 0, 0.5, 0.25], ["As", "4e", 0, 0, 0.3221], ["As", "4f", 0, 0.5, 0.0004]], "relaxed_in": "r²SCAN", "before_relaxation": {"source": "a calculated one from the Materials Project", "space_group": "I-4m2", "cell": {"a": 4.029, "c": 20.857}, "sites": [["La", "4e", 0, 0, 0.1208], ["Zn", "2c", 0, 0.5, 0.25], ["As", "4e", 0, 0, 0.324], ["As", "4f", 0, 0.5, 0.0005]]}}, "values": {"formation_energy_eV_per_atom": -1.08, "energy_above_hull_meV_per_atom": 66, "cohesive_energy_eV_per_atom": 4.05, "band_gap_eV": 0.0, "states_at_fermi_level_per_eV_per_atom": 0.3, "unenhanced_sommerfeld_coefficient_mJ_per_K2_per_mol_of_atoms": 0.72, "density_g_per_cm3": 6.38, "volume_Å3_per_atom": 23.92, "magnetic_order": "none", "dimensions_of_bonding": 3, "is_polar": false, "nearest_neighbours_Å": {"Zn–As": 2.5, "As–As": 2.84, "La–As": 3.08}, "neighbours": {"La": "8 As (4 at 3.08, 2 at 3.19 and 2 at 3.21 Å), 2 Zn at 3.36 Å and 4 La at 4.02 Å", "Zn": "4 As at 2.50 Å and 4 La at 3.36 Å [ZnAs₄ tetrahedron]", "As1": "2 Zn at 2.50 Å (107° apart) and 4 La at 3.08 Å", "As2": "4 As at 2.84 Å and 4 La (2 at 3.19 and 2 at 3.21 Å)"}, "lowest_mixture_of_other_formulas": [{"formula": "LaAs", "space_group": "Fm-3m", "share_of_atoms": 0.571, "formation_energy_eV_per_atom": -1.838, "structure_is_from": "the Materials Project"}, {"formula": "ZnAs2", "space_group": "P2_1/c", "share_of_atoms": 0.429, "formation_energy_eV_per_atom": -0.223, "structure_is_from": "the Materials Project"}], "energy_above_that_mixture_meV_per_atom": 66}, "notes_on_the_results": {"notes": ["Through its 8 As, La shares faces with 5 La, edges with 2 Zn, and corners with 8 La and 4 Zn. Through its 4 As, Zn shares edges with 4 La, and corners with 8 La and 4 Zn (Zn–As–Zn 107°).", "Another structure of this formula, one built by analogy with a form of La₂ZnSb₄, in space group P-4m2, lies 3 meV per atom below the crystal, which counts as a tie, and has nearly the same volume.", "No lower state came from starting with parallel spins."]}, "run_times": {"relaxation_and_ground_state": ["r²SCAN single point, 5 runs (7 atoms): from 4 s (243 k-points, light settings) to 36 s (576 k-points) on 4 vCPUs, summing to 70 s.", "r²SCAN relaxation (7 atoms, 243 k-points, 6 steps): 16 s on 4 vCPUs (AMD EPYC).", "r²SCAN single point with band energies, 4 runs (7 atoms, 256 k-points): from 10 s (bands at 39 k-points) to 63 s (bands at 461 k-points) on 4 vCPUs, summing to 1.7 min.", "Together these used 12 vCPU-minutes."]}}